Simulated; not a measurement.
{"formula": "Ba4Ru3TaO12", "space_group": "R-3m", "property": "Mössbauer parameters", "of": {"nucleus": "99Ru"}, "method": {"name": "r²SCAN", "program": "dft", "known_error": "In our tests its isomer shifts missed 11 measured ones by 0.06 mm/s on average, of a range of 1.9."}, "notes": ["The parameters are for atoms at rest. Velocities are for the γ ray of 89.4 keV. The coupling is eQVzz, for the excited level's tabulated quadrupole moment Q of +231 mb (Stone, IAEA, INDC(NDS)-0833, 2021). A site's number counts its element's sites in the structure's order.", "The hyperfine field rests on the calculated magnetic order, leaves out its orbital and dipolar parts, which can be as large, and isn't given as a value. In our tests on two oxides, with parallel spins, it was 0.9 and 2.9 times the measured one.", "The isomer shift is against Ru metal, from the density at the nucleus by a straight line that is fitted to the measured shifts of 11 sites. Four of those are complex ions, which we calculated in salts of our own choice. We haven't compared this nucleus's calculated couplings with measured ones.", "Spin–orbit coupling is left out, which can move the gradients at and beside Ta. In our tests it moved some heavy elements' by next to nothing, and Bi's in Bi₂Se₃ by over half.", "The gradients are those of the magnetic state, whose order, uneven filling of the orbitals or slight distortion can give a site a gradient or an asymmetry that the structure's symmetry forbids.", "The gradient at Ru depends on how its open d shell is filled, which spin–orbit coupling, left out here, can change. In our tests on four salts of Fe with nearly degenerate d orbitals, the splittings were mostly 1.6 to 3 times too large.", "A range runs over a site's atoms, which the magnetic state makes differ.", "The remaining notes are on the crystal's structure and ground state.", "The magnetic orders were compared without spin–orbit coupling, which is strong on Ru, and can change which is lowest.", "r²SCAN can choose the wrong magnetic order, or give one to a crystal that really has none."], "caution": "The crystal's structure or ground state is in some doubt; see the notes after the results.", "structure": {"cell": {"a": 5.77, "c": 28.692}, "sites": [["Ba", "6c", 0, 0, 0.2138], ["Ba", "6c", 0, 0, 0.371], ["Ru", "3a", 0, 0, 0], ["Ru", "6c", 0, 0, 0.0878], ["Ta", "3b", 0, 0, 0.5], ["O", "18h", 0.1561, 0.8439, 0.9558], ["O", "18h", 0.1636, 0.8364, 0.5393]], "relaxed_in": "r²SCAN", "starting_structure": "a guess, made by putting other elements into another crystal's structure, and relaxing or resizing it with learned potentials"}, "values": {"sites": {"Ru1": {"isomer_shift_mm_per_s": -0.31, "quadrupole_coupling_mm_per_s": 0.74, "Vzz_1e21_V_per_m2": 9.51, "asymmetry": 0.16, "Vzz_axis": "at 44° to its shortest bond (to O)", "contact_hyperfine_field_T": null}, "Ru2": {"isomer_shift_mm_per_s": -0.38, "quadrupole_coupling_mm_per_s": {"from": -1.07, "to": -0.57}, "Vzz_1e21_V_per_m2": {"from": -13.8, "to": -7.3}, "asymmetry": {"from": 0.1, "to": 0.56}, "contact_hyperfine_field_T": null}}, "mean_isomer_shift_mm_per_s": -0.36}, "ground_state": {"method": "r²SCAN", "program": "dft", "energy_above_hull_meV_per_atom": 0, "magnetic_order": "antiferromagnetic"}, "notes_on_the_results": {"notes": ["At Ru1 the calculation gives a contact hyperfine field of size 11.2 T.", "At Ru2 the calculation gives a contact hyperfine field of size 22.0 T.", "By Löwdin's projections, Ru1's d orbitals hold 6.43 electrons, and dxy + dx²−y² − (dxz + dyz)/2 − dz² is +0.36, with z along the axis of Vzz; Ru2's d orbitals hold 6.36 electrons, and dxy + dx²−y² − (dxz + dyz)/2 − dz² is −0.40, with z along the axis of Vzz. These counts move charge from anions to cations, so they compare only between sites with like neighbours, and to about 0.03 electron. A positive imbalance makes Vzz more positive, but uneven p orbitals, which aren't counted, often outweigh it.", "The remaining notes are on the crystal's structure and ground state.", "In its magnetic order, a distortion strains the crystal by up to 0.6% and shifts atoms by up to 0.02 Å, which is averaged out in the structure that is given.", "The ground state's band edges weren't searched for again with spin–orbit coupling, so its gap with that may be too wide.", "Without a U, the gap in r²SCAN of a compound with moments on an open d shell can be several times too narrow."]}, "run_times": {"this_property": ["r²SCAN single point with electric field gradients (40 atoms, 80 k-points, spin-polarised): 3.0 min on 16 vCPUs (AMD EPYC).", "r²SCAN single point (40 atoms, 80 k-points, spin-polarised): 4.7 min on 16 vCPUs (AMD EPYC).", "Together these used 2.0 vCPU-hours."]}}